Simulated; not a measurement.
{"formula": "RbIO3", "space_group": "R3m", "property": "surface energy and band edges", "of": {"face": "(2 1 -3 1)", "terminations": ["O, with Rb at 0.69 Å beneath it as cut", "O, with IO at 0.91 Å beneath it as cut"]}, "method": {"name": "r²SCAN on a slab", "program": "dft"}, "notes": ["The cut isn't flat, but goes round some atoms.", "The cut breaks 21.6 Rb–O (3.09 to 3.23 Å) bonds per nm², for the two new faces together.", "The slab's two sides differ, so its energy and stress are their means, and any pair of numbers is in the order of the terminations.", "The slab is bare and stoichiometric. A learned potential (PET-OMat) chose its cut.", "The values leave out spin–orbit coupling.", "The remaining notes are on the crystal's structure and ground state.", "The gap in r²SCAN is typically 20 to 30% too narrow, by our tests.", "With spin–orbit coupling a gap in r²SCAN is usually too narrow, so it needn't be nearer the real one than the gap without."], "caution": "Some of these results are doubtful; see the notes after them.", "structure": {"cell": {"a": 6.404, "c": 7.915}, "sites": [["Rb", "3a", 0, 0, 0], ["I", "3a", 0, 0, 0.4878], ["O", "9b", 0.1445, 0.8555, 0.3796]], "relaxed_in": "r²SCAN", "starting_structure": "a calculated one from the Materials Project", "slab": {"atoms": 45, "thickness_A": 18.2, "surface_cell": {"a": 4.54, "b": 10.18, "gamma": 89.5}}}, "values": {"mean_surface_energy_J_per_m2": null, "ionisation_energy_eV": null, "electron_affinity_eV": null}, "ground_state": {"method": "r²SCAN", "program": "dft", "energy_above_hull_meV_per_atom": 0, "magnetic_order": "none"}, "notes_on_the_results": {"notes": ["Those differ slightly, which adds to the error of any difference between the runs, and can by itself fail a check.", "As cut, the slab has an electric field inside, from a polar cut or from charge that passes between its sides, and it wasn't relaxed. Another termination of this face needn't have one. Such a field tilts a slab's levels, and makes its energy depend on its thickness. So its figures are unreliable, and none is given as a value."], "on_the_method": {"known_error": "None applies, since it gives no value."}}, "run_times": {"this_property": ["The learned potential PET-OMat, first guess at the structure, which DFT may not use (5 atoms): 12 s on 4 vCPUs (Intel Xeon).", "The learned potential PET-OMat, screening and relaxations of candidate slabs, 5 runs (at most 128 atoms): from 49 s (1 face) to 4.2 min (12 faces) on 16 vCPUs, summing to 9.9 min.", "r²SCAN relaxation in a fixed cell, 2 runs (12 k-points, cell with vacuum): 19 s (25 atoms, 5 steps) and 25 s (35 atoms, 6 steps) on 16 vCPUs (AMD EPYC).", "r²SCAN single point, 11 runs: from 6 s (5 atoms, 150 k-points) to 70 s (5 atoms, 2,304 k-points) on 4 vCPUs (AMD EPYC), summing to 4.8 min.", "r²SCAN single point, 5 runs (cell with vacuum): from 23 s (45 atoms, 10 k-points) to 2.4 min (45 atoms, 72 k-points) on 16 vCPUs (AMD EPYC), summing to 4.3 min.", "r²SCAN single point with band energies (35 atoms, 20 k-points, bands at 29 k-points, cell with vacuum): 51 s on 16 vCPUs (AMD EPYC).", "r²SCAN single point with band energies, 2 runs (5 atoms, bands at 1 k-point): 5 s (54 k-points) and 5 s (108 k-points) on 4 vCPUs (AMD EPYC).", "HSE06 single point, 2 runs: 5 s (5 atoms, 54 k-points) and 32 s (25 atoms, 6 k-points, cell with vacuum) on 16 vCPUs (AMD EPYC).", "r²SCAN single point, 2 runs (30 atoms, cell with vacuum): 32 s (25 k-points) and 75 s (144 k-points) on 16 vCPUs (AMD EPYC).", "Together these used 5.2 vCPU-hours.", "These runs were for 5 cuts of its faces together."]}}